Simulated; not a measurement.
{"formula": "La2MnRhSi4", "space_group": "Amm2", "property": "band gap", "method": {"name": "HSE06, without phonons or spin–orbit coupling", "program": "dft", "known_error": "In our tests HSE06 closed several narrow gaps, of up to 0.3 eV, and an optical one of 0.75 eV. A zero can also be false where the real crystal has a lower symmetry."}, "notes": ["The remaining notes are on the crystal's structure and ground state.", "r²SCAN can give a metal moments that are too large, or that the real one lacks, and can choose the wrong order."], "structure": {"cell": {"a": 4.139, "b": 4.239, "c": 17.456}, "sites": [["La", "2a", 0, 0, 0], ["La", "2b", 0.5, 0, 0.2029], ["Mn", "2a", 0, 0, 0.3501], ["Rh", "2b", 0.5, 0, 0.853], ["Si", "2a", 0, 0, 0.6362], ["Si", "2a", 0, 0, 0.7774], ["Si", "2b", 0.5, 0, 0.4256], ["Si", "2b", 0.5, 0, 0.5655]], "relaxed_in": "r²SCAN", "starting_structure": "a calculated one from the Open Quantum Materials Database"}, "values": {"band_gap_eV": 0.0}, "ground_state": {"method": "r²SCAN", "program": "dft", "energy_above_hull_meV_per_atom": 16, "band_gap_eV": 0.0, "magnetic_order": "antiferromagnetic"}, "run_times": {"this_property": ["HSE06 single point with band energies (16 atoms, 48 k-points, bands at 12 k-points, spin-polarised): 98 s on 16 vCPUs (AMD EPYC).", "HSE06 single point (16 atoms, 48 k-points, spin-polarised): 46 s on 16 vCPUs (AMD EPYC).", "Together these used 38 vCPU-minutes."]}}